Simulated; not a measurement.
{"step": "TiCp(NH)* + H* → Ti(NH)* + CpH*", "abbreviations": {"CpH": "cyclopentadiene, C5H6", "Cp": "cyclopentadienyl, C5H5"}, "face": "TiN(100)", "about": "Part of a network of reactions for the thermal atomic layer deposition of TiN on itself. The slab was cut from the crystal at rev-vdW-DF2's lattice (a = 4.230 Å), and is 6.4 Å thick, with its lowest 50% of atoms held and N and Ti outermost. In rev-vdW-DF2 it had the lowest surface energy of 6 endings with the film's own formula, of 6 low-index faces that aren't polar, each in its smallest cell. In rev-vdW-DF2's tests of this slab with Cl, CO and an adatom, a finer k-mesh than the energies' moved an energy of adsorption by up to 0.03 eV (1.4%), a wider cell (where the site was the same) by 0.010 eV (0.5%), and more held layers by 0.12 eV (6.2%), where the percentages are of those energies' mean size. Its low work function can bring the program's warning of density in the vacuum, but 7.5 Å more vacuum moved the energies of NH₃, NH₂ and Br by under 0.001 eV (0.1% of their binding). Vibrations are taken on a rigid slab, so by the reduced mass the stretch of a bond to one of its N, other than H's, can be a quarter or more too low.", "method": "Plane-wave PAW DFT in our DFT code. rev-vdW-DF2 made the structures and vibrations, from starts that learned potentials proposed, and r²SCAN+rVV10, optB88-vdW and RPBE are single points on those structures. optB88-vdW is close kin to rev-vdW-DF2, so their agreement shows little, and RPBE has no dispersion, so it binds large fragments too weakly. A star marks what is adsorbed. Each fragment is alone in its cell on a clean face, where a film that grows is crowded and rough. Energies are electronic, with no zero-point energy unless they say so. The slab is Ti48N48, with its lowest 48 atoms held, in a cell of 1.07 nm² by 25 Å, with a dipole correction. Its k-mesh is 2×2 shifted for structures and 3×3 for energies, which are extrapolated from a Gaussian smearing of 0.2 eV. Each energy had a search for lower electronic states. rev-vdW-DF2's also tested for a magnet, and the other methods have spin only where it found one. Wavenumbers are with the slab held still, so by the reduced mass the stretch of a bond to one of its atoms is too low, by up to about half where that atom is much the lighter. Reactants and products are each at their lowest found, and apart, from runs that aren't among those timed here. Atoms count as bonded within 1.22 times the sum of their covalent radii plus 0.1 Å, and hollows of different stacking aren't told apart.", "search": "The learned potential PET-MAD began 64 scans, and refined the lowest, which it also tried at 24 other places. Another learned potential climbed from 32 copies of the lowest tops. DFT tried 2 of the lowest paths, and a lower one may exist. Moves between sites and conformers are taken to be faster than the step. One calculator jumped between all these structures, which is the likely cause of any warning on its trajectory's energy.", "known_errors": ["Against 15 barriers of small molecules on Ru, Rh, Ir and NiAl, derived from measurements (three are those of functionals that match molecular beams, one of them RPBE), the mean absolute error was 0.41 eV (46% of the mean size) in rev-vdW-DF2, 0.50 (55%) in r²SCAN+rVV10, 0.35 (39%) in optB88-vdW and 0.16 (18%) in RPBE. On average rev-vdW-DF2 put the 7 from the gas 0.56 eV (77%) too low, the 5 splittings on the surface 0.29 eV (31%) too low and the 3 recombinations 0.28 eV (22%) too high. In rev-vdW-DF2, 29 differences between them of over 0.2 eV (0.87 on average) were 58% off, and 86% had the right sign. So rev-vdW-DF2 missed our pass mark (0.2 eV and 25%, with differences under 50% off and 85% right in sign). RPBE met it. Trends between faces are barely tested. No measured case had a halogen, a precursor or a large ligand, or was on Mo or a silicide.", "In all 26 whole reactions that were checked against tabulated enthalpies (of metal halides, carbonyls and RuO₄), all four methods put the way from the gaseous precursor to the film too far uphill, by a mean 1.6 to 1.9 eV a molecule (47% to 57% of the mean size). Their spread doesn't show this error, and how it's shared among the steps is unknown.", "A random 162 steps were searched again on PET-MAD alone, about three times as hard and from another seed. In rev-vdW-DF2 its top was over 0.1 eV lower (about 14% of a typical barrier) in 24, and that much higher in 11. Only 10 of the lower ones were converged saddles that lead to the products, and those were at most 0.5 eV lower.", "As a test of the program alone, VASP made r²SCAN+rVV10 single points on the same structures for 1099 steps of smaller fragments without spin. Its barriers differed from our DFT code's by a mean 0.004 eV (0.6% of their mean size), and by at most 0.03."], "outcome": "On the lowest proposed path DFT couldn't converge this step's saddle, so the barrier is only an estimate, which may be too high or too low. The top is no stationary point: DFT relaxed it with its reacting coordinates held where PET-MAD's path was highest, and with springs on any other bond within the adsorbate that was about to part. ", "reaction_energy_eV": {"rev-vdW-DF2": 2.19, "r²SCAN+rVV10": 2.66, "optB88-vdW": 2.21, "RPBE": 2.43, "range": "0.47 eV, 20% of their mean size (0.47 eV without RPBE)", "signs": "agree"}, "in_rev-vdW-DF2": {"apart": {"TiCp(NH)*": "Ti to 1 N and 4 Ti; N to 1 Ti", "H*": "H to 1 Ti", "Ti(NH)*": "Ti to 1 N and 4 Ti; N to 1 Ti", "CpH*": "no bond to the slab"}, "at_the_top": {"bonds_to_the_slab_Å": {"Ti1–N(s)": [1.91], "Ti1–Ti(s)": [2.8, 2.96, 3.0, 3.1], "N12–Ti(s)": [2.08]}, "own_bonds_Å": {"C2–C4": 1.5, "C4–C6": 1.5, "C6–C8": 1.37, "C2–C10": 1.36, "C8–C10": 1.46, "Ti1–N12": 1.8}, "bader_charge_e": -0.08, "bader_charges_e": {"Ti1": 1.04, "C2": -0.07, "C4": 0.01, "C6": -0.11, "C8": -0.08, "C10": -0.03, "N12": -1.34}, "work_function_eV": {"clean": 3.17, "with_it": 3.03}, "d_band_centre_of_the_bonded_atoms_when_clean_eV": 0.79, "largest_move_of_a_slab_atom_Å": 0.2, "wavenumbers_cm-1": "45i 44 53 79 89 122 127 137 142 210 287 313 318 449 512 656 688 742 784 797 854 879 894 911 945 995 1066 1075 1088 1216 1266 1327 1358 1462 1550 2903 2979 3036 3102 3118 3122 3426"}}, "run_times": ["a search for a fragment's poses with the learned potential PET-MAD (109 atoms): 591 s on 16 vCPUs (AMD EPYC).", "a search for a step's saddles with the learned potential PET-MAD (110 atoms): 4,913 s on 16 vCPUs (Intel Xeon).", "rev-vdW-DF2 search for a saddle and its ends in our DFT code, with the learned potential PET-MAD choosing the steps (110 atoms): 6,534 s on 16 vCPUs (Intel Xeon).", "rev-vdW-DF2 relaxation of a slab in our DFT code (96 atoms): 72 s on 16 vCPUs (Intel Xeon).", "rev-vdW-DF2 single point on a slab in our DFT code, with a search for lower electronic states, 3 runs (96 to 110 atoms): 53 to 621 s each on 16 vCPUs (AMD EPYC, Intel Xeon).", "r²SCAN+rVV10 single point on a slab in our DFT code, with a search for lower electronic states, 2 runs (96 to 110 atoms): 141 to 534 s each on 16 vCPUs (AMD EPYC, Intel Xeon).", "optB88-vdW single point on a slab in our DFT code, with a search for lower electronic states, 2 runs (96 to 110 atoms): 53 to 69 s each on 16 vCPUs (AMD EPYC).", "RPBE single point on a slab in our DFT code, with a search for lower electronic states, 2 runs (96 to 110 atoms): 54 to 125 s each on 16 vCPUs (AMD EPYC, Intel Xeon).", "searches for saddles and their ends with a learned potential, and not DFT (110 atoms): 30 s on one shared H100.", "rev-vdW-DF2 force constants of an adsorbate by finite differences in our DFT code, 3 runs (110 atoms): 564 to 1,360 s each on 16 vCPUs (AMD EPYC, Intel Xeon)."]}